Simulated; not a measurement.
{"formula": "C19H19NS", "space_group": "P2_1", "property": "effective masses", "method": {"name": "r²SCAN+rVV10 without spin–orbit coupling or phonons, as the bare bands' conductivity masses, averaged over each edge's carriers at 300 K", "program": "The DFT code and BoltzTraP2 26.3.1"}, "notes": ["A carrier's mass is the harmonic mean over directions.", "The distance to the next band is the least at one k-point, among the states within 0.1 eV of the edge.", "A density-of-states mass gives the effective density of states at 300 K, and can lie under the conductivity mass where a band isn't parabolic.", "Values are capped at 50 mₑ. A heavier mass is only rough, and the interpolation's noise can make it far too light.", "Coordinates of k are in the reciprocal axes of the conventional cell.", "The remaining notes are on the crystal's structure and ground state.", "In a crystal of molecules, the gap in r²SCAN+rVV10 was typically 35 to 45% narrower than by G₀W₀ in our tests."], "structure": {"cell": {"a": 4.692, "b": 10.472, "c": 15.675, "beta": 92.24}, "sites": [["C", "2a", 0.0039, 0, 0.3053], ["C", "2a", 0.014, 0.192, 0.0407], ["C", "2a", 0.0669, 0.0277, 0.1481], ["C", "2a", 0.1436, 0.9726, 0.3917], ["C", "2a", 0.1476, 0.145, 0.1149], ["C", "2a", 0.1505, 0.4585, 0.8938], ["C", "2a", 0.1432, 0.277, 0.6019], ["C", "2a", 0.1579, 0.8508, 0.5227], ["C", "2a", 0.2029, 0.6229, 1.0008], ["C", "2a", 0.2073, 0.9801, 0.231], ["C", "2a", 0.2062, 0.9487, 0.8254], ["C", "2a", 0.2857, 0.5059, 0.9677], ["C", "2a", 0.2998, 0.8475, 0.2276], ["C", "2a", 0.3046, 0.0733, 0.8251], ["C", "2a", 0.3146, 0.8592, 0.7695], ["C", "2a", 0.3817, 0.7379, 0.23], ["C", "2a", 0.3807, 0.52, 0.2884], ["C", "2a", 0.4794, 0.3951, 0.2874], ["C", "2a", 0.4857, 0.6105, 0.2315], ["H", "2a", 0.0245, 0.7785, 0.5512], ["H", "2a", 0.0575, 0.6005, 0.6944], ["H", "2a", 0.0794, 0.283, 0.015], ["H", "2a", 0.043, 0.9217, 0.869], ["H", "2a", 0.0926, 0.2543, 0.6673], ["H", "2a", 0.128, 0.1906, 0.5635], ["H", "2a", 0.1889, 0.4438, 0.7066], ["H", "2a", 0.1474, 0.9404, 0.5579], ["H", "2a", 0.2155, 0.3675, 0.8678], ["H", "2a", 0.2192, 0.5482, 0.3323], ["H", "2a", 0.2197, 0.1427, 0.8686], ["H", "2a", 0.2378, 0.7616, 0.7707], ["H", "2a", 0.3063, 0.6602, 0.0585], ["H", "2a", 0.3175, 0.1994, 0.1467], ["H", "2a", 0.3798, 0.8191, 0.5259], ["H", "2a", 0.3618, 0.3129, 0.6007], ["H", "2a", 0.3957, 0.0397, 0.2452], ["H", "2a", 0.3951, 0.3247, 0.3305], ["H", "2a", 0.4574, 0.4522, 0.9993], ["N", "2a", 0.0582, 0.8709, 0.4345], ["S", "2a", 0.3992, 0.0723, 0.4297]], "relaxed_in": "r²SCAN+rVV10", "starting_structure": "a measured one from the Crystallography Open Database"}, "values": {"electron_mass_mₑ": 6.1, "electron_masses_by_direction_mₑ": {"along a": 2.3, "normal to the ab plane": 26, "along b": "over 50"}, "electron_density_of_states_mass_mₑ": 7.2, "effective_density_of_conduction_states_at_300_K_per_cm3": 4.9e+20, "conduction_bottom_at": "Γ", "distance_to_the_next_conduction_band_eV": 0.0, "hole_mass_mₑ": 14, "hole_masses_by_direction_mₑ": {"along b": 6.1, "along a": 18, "normal to the ab plane": "over 50"}, "hole_density_of_states_mass_mₑ": 8.2, "effective_density_of_valence_states_at_300_K_per_cm3": 5.8e+20, "valence_top_at": "zone-boundary point k = (0.5, 0, −0.5)", "distance_to_the_next_valence_band_eV": 0.0}, "ground_state": {"method": "r²SCAN+rVV10", "program": "dft", "energy_above_hull_meV_per_atom": 197, "magnetic_order": "none"}, "notes_on_the_results": {"notes": ["Electrons, whose edge lies at Γ: 2.28 mₑ along a, 25.8 normal to the ab plane and 69 along b, with a harmonic mean of 6.11. Their density-of-states mass, with all bands and valleys, is 7.20 mₑ. At the edge's own wavevector, the next band lies 0.01 eV higher. Among the states within 0.1 eV of the edge, that vertical distance falls to zero.", "Holes, whose edge lies at the zone-boundary point k = (0.5, 0, −0.5): 6.13 mₑ along b, 17.8 along a and over 1200 normal to the ab plane, with a harmonic mean of 13.6. Their density-of-states mass, with all bands and valleys, is 8.15 mₑ. At the edge's own wavevector, the next band lies 0.13 eV lower. Among the states within 0.1 eV of the edge, that vertical distance falls to zero."], "on_the_method": {"known_error": "We have no test on crystals of molecules or on bands as narrow as its electrons' and holes', whose masses depend strongly on the functional, and whose real carriers often hop as small polarons."}}, "run_times": {"this_property": ["r²SCAN+rVV10 single point with band energies, 6 runs (80 atoms, 16 k-points): from 14 s (bands at 1 k-point) to 4.3 min (bands at 320 k-points) on 16 vCPUs (Intel Xeon), summing to 11 min.", "BoltzTraP2, band interpolation and Boltzmann transport (80 atoms, 8 bands, 224 irreducible k-points): 3 s on 4 vCPUs (AMD EPYC).", "Together these used 3.1 vCPU-hours."]}}